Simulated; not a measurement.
{"title": "A matched pair for the selective deposition of Ru: Ru(C₆H₆)(chd), with no inhibitor, on oxidised Co and on SiO₂", "precursor": "Ru(C₆H₆)(chd) [(benzene)(1,3-cyclohexadiene)ruthenium]", "co-reactant": "H₂ [hydrogen]", "series": ["Selective deposition: Ru(C₆H₆)(chd) [(benzene)(1,3-cyclohexadiene)ruthenium], with no inhibitor, on two surfaces. The first is each member in turn, and the second is amorphous SiO₂ with 4.1 OH per nm²", "Selective deposition: each precursor, with no inhibitor, on two surfaces. The first is wurtzite CoO(0001) with 5.7 bridging OH per nm² (a model of cobalt's native oxide), and the second is amorphous SiO₂ with 4.1 OH per nm²"], "method": "Plane-wave PAW DFT, on periodic slabs. Learned potentials quenched any glass and proposed the poses and paths, and r²SCAN+rVV10 refined the lowest, so it gives the structures, bond lengths and charges. The other functionals' energies are single points on those structures, with hybrids only where the slab has a gap. A lower pose or path may exist, and only a few sorts of first reaction were searched.", "known_errors": "Such calculations failed our test of whether they predict a measured selectivity. A kinetic rule, which we fixed beforehand, turned their energies into a call of growth on one surface, on the other, or with no selectivity. It was right for 22 of 50 published cases (44%), where always saying “no selectivity” is right for 25. Of the 25 selective cases it got 6 and had 3 backwards, and it called 9 of the other 25 selective. Where all the functionals agreed it was right for 19 of 38. On 24 further cases it got 11, as does that same guess. This tests the slabs, the energies and that rule together, and says nothing of any one energy's accuracy. The simpler comparisons of rates that are given here weren't tested themselves, and neither they nor the methods' agreement should be read as a forecast of whether or where a film grows. Each surface is one small, ideal patch, which is taken to stay as it is. A rate is that of the most reactive site that was found, however scarce, so a face with few such sites can seem as reactive as one with many. Steps, grain boundaries, dirt, later reactions, the precursor's decomposition in the gas and the growth of nuclei are left out, so a ratio of first steps' rates isn't a film's selectivity. This method's transition states missed our check against measurements: r²SCAN+rVV10 put 18 of 19, mostly of small molecules on silicon and metals, lower against the gas than experiments do, and was off by 0.38 eV on average (76% of their mean size, or 3.7 decades in a rate at 250 °C), and rev-vdW-DF2 by 0.30 eV (59%). A second check judged r²SCAN+rVV10's mean errors by pass marks that we fixed beforehand. Its measurements are mostly of small molecules, and its desorptions mostly of weakly bound ones, near 200 K. The 55 free-energy barriers to desorption from metals were 22% off, mostly too high, which passes, but is no better than guessing one value for all (rev-vdW-DF2 was 30% off, mostly too low, and misses). Without Au and Ag r²SCAN+rVV10's error is 32%, which would miss. The 31 on bare oxides and graphite were 18% off, which passes (rev-vdW-DF2 was 29% off, and misses). The 20 prefactors of desorption were 1.5 decades off, mostly too high, which only just passes, but is no better than guessing one value for all. The 16 free-energy barriers to a first reaction on metals were 26% off, mostly too low, which misses (rev-vdW-DF2 was 26% off, mostly too low, and misses). The 14 free-energy barriers to a layer's decomposition on metals were 51% off, mostly too high, which misses, and is no better than guessing one value for all (rev-vdW-DF2 was 50% off, and misses). The worst was four times too high, in a perfect layer that left its fragments no free site, and 3 more layers gave no value. The 10 chances that a precursor reacts at a collision were 4.2 decades off, too high in 8, which misses, and is no better than guessing one value for all (rev-vdW-DF2 was 4.0 decades off, too high in 8, and misses). About half of those references are our estimates from the dose that saturates a face, whereas the calculation is for its best site. The 12 chances that H₂ or CH₄ reacts at a collision with a metal were 1.6 decades off, too high in 12, which passes (rev-vdW-DF2 was 1.0 decades off, too high in 10, and passes). The 43 full layers' densities were 27% off, which misses. On metals the outcome was right for 42 of 43 molecules that react on heating, and 18 of 27 that leave whole, which misses. Another 5 of its slowest cases hadn't ended. No rate was checked for a precursor of Mo, Ru or Hf, on a native oxide, or for any precursor on a layer. On the cobalt oxide, rev-vdW-DF2 and optB88-vdW nearly close the slab's gap (to 0.1 and 0.2 eV, against 0.9 in r²SCAN+rVV10 and 2.6 in HSE06-D3(BJ)), so their values there deserve less trust. For two layers' loss by heat they put the products 0.4 to 1.1 eV (18 to 36%) below r²SCAN+rVV10's, where HSE06-D3(BJ) put them 0.3 eV above. The SiO₂ slab isn't in its lowest form. The values here count from the slab as it was prepared, unless they say otherwise.", "definitions": "Energies are electronic ones, in eV, with no zero-point term. A binding energy, a top and a reaction energy count from the surface and the molecule apart, and are negative where they lie lower. A reaction's top is its highest saddle, or what stands in for one, and its products may lie higher still. Its barrier is that top above the whole molecule's bound state, as it's given. No barrier was searched between that state and the gas or a path's start, so the desorption barrier is taken as the binding's size. A reaction's values are those of the site where its path was followed, and its product may lie lower at another. A table of the fastest reaction's rates takes each method's own fastest at each temperature. A star marks what is bound to the surface, and ·H a molecule or ligand that has taken up a hydrogen.", "rates": {"about": "Rates are by transition-state theory, from each named method's energies on r²SCAN+rVV10's structures, with a value for each temperature. The spread is the range of the methods' logarithms. rev-vdW-DF2 and optB88-vdW are close kin, so their agreement shows little. Gases are ideal, with their translation, rigid rotation, symmetry number and spin. Calculated vibrations are r²SCAN+rVV10's harmonic ones, of the whole molecule and of the surface's light atoms that it engages. A small imaginary one counts as real, and any under 50 cm⁻¹ is raised to that. Estimated vibrations come from a rule of ours, which turns a gas's rigid motions into soft vibrations and is fitted to calculated ones, so their prefactors are only typical ones. On 919 calculated states, most of them outside that fit, it misses the free energy's thermal part by 12% on average (about 13-fold in a rate at 280 °C), and by far more with bulky ligands, so it's shifted to match a like calculated state where there is one. Where H₂ meets a precursor's fragment, the estimate for a top or an added product is instead the median of the like calculated ones, which misses those by 7% on average. Every site is taken to cover 0.2 nm², to match the calculated one, to ignore its neighbours and to trap each molecule that strikes it while it's empty. Desorption follows from that by detailed balance. “At once” marks a constant over kT/h, about 10¹³ s⁻¹, where this theory fails and no spread is given. A reaction's rate is how fast an unreacted site is converted for good, if that were its only reaction. A product can fall back until its by-product leaves, or until a further step uses it up, which is assumed to take a second. Only the time that a site spends unreacted is counted, so a rate can exceed that step's. The rate includes the wait for a molecule, so it can't exceed the collisions, and methods that all reach that limit may still differ on the barrier. Tunnelling, other conformers and a weakly bound molecule's free gliding are left out, so the spread isn't the whole error. These are single steps on an ideal face, and not rates of growth.", "celsius": [150, 250, 350], "pressures_Pa": {"precursor": 10, "co-reactant": 100}}, "surfaces": {"oxidised Co": {"is": "wurtzite CoO(0001) with 5.7 bridging OH per nm² (a model of cobalt's native oxide)", "note": "A real native oxide is disordered, has the metal beneath it, and is closer to Co(OH)₂ and rock-salt CoO, whose Co has six bonds. Wurtzite stands in for those because a rock-salt slab had several orbital states within about 0.1 eV, between which repeated runs differed. No Hubbard U is applied to Co.", "slab's_band_edges_from_the_vacuum_eV": {"r²SCAN+rVV10": {"highest_filled": -4.19, "lowest_empty": -3.25}, "HSE06-D3(BJ)": {"highest_filled": -5.26, "lowest_empty": -2.65}}}, "SiO₂": {"is": "amorphous SiO₂ with 4.1 OH per nm²", "note": "This is one patch of 1.5 nm² of one glass, whose sites differ from each other and from other patches'. It has strained small rings, and hollows about 5 Å deep.", "slab's_band_edges_from_the_vacuum_eV": {"r²SCAN+rVV10": {"highest_filled": -8.15, "lowest_empty": -1.93}, "HSE06-D3(BJ)": {"highest_filled": -9.09, "lowest_empty": -1.75}}}}, "precursor_on_the_clean_surfaces": {"oxidised Co": {"cell": "1.40 nm², 120 atoms before the gas, 1×1 k-points and 540 eV", "whole_molecule": {"held_by": "no bond or hydrogen bond, going by distances", "shortest_distances_Å": {"its Ru to the face's H": 2.67}, "bader_charge_of_the_bound_molecule_e": 0.0, "binding_energy_eV": {"r²SCAN+rVV10": -0.9, "rev-vdW-DF2": -0.68, "optB88-vdW": -0.93, "HSE06-D3(BJ)": -0.87, "spread": "0.25 eV (28%)"}, "vibrations": "calculated", "desorption": {"log10_prefactor_per_second_at_250_C": 17.9, "log10_rate_constant_per_second": {"r²SCAN+rVV10": [8.4, 10.2, 11.4], "rev-vdW-DF2": [10.9, 12.3, "at once"], "optB88-vdW": [8.0, 9.9, 11.2], "HSE06-D3(BJ)": [8.8, 10.5, 11.7], "spread": [2.9, 2.4, null]}}}, "fastest_reaction_by_r²SCAN+rVV10_at_250_C": {"equation": "Ru(C₆H₆)(chd) → RuC₆H₈* + C₆H₆*, and then C₆H₆ leaves to the gas", "doubts": ["Some of these results are doubtful; see the notes after them."], "sort": "a reaction in which its Ru–C bond parts", "lengths_at_its_top_Å": {"Ru–C, parting": 2.41}, "barrier_eV": {"r²SCAN+rVV10": 0.85, "rev-vdW-DF2": 0.83, "optB88-vdW": 0.75, "HSE06-D3(BJ)": 0.93, "spread": "0.18 eV (21%)"}, "reaction_energy_with_the_by_product_in_the_gas_eV": {"r²SCAN+rVV10": -0.17, "rev-vdW-DF2": -0.22, "optB88-vdW": -0.44, "HSE06-D3(BJ)": 0.04, "spread": "0.48 eV (282%)"}, "desorption_barrier_of_the_by_product_eV": {"r²SCAN+rVV10": 0.63, "rev-vdW-DF2": 0.45, "optB88-vdW": 0.65, "HSE06-D3(BJ)": 0.66, "spread": "0.21 eV (33%)"}, "vibrations": "calculated", "log10_prefactor_per_second_at_250_C": 13.1, "notes_on_the_results": {"doubts": ["Its by-product was taken away and the rest relaxed. A short scan of any bond that held it met nothing harder than the reaction itself, but no saddle was searched for, so the rate is an upper limit.", "Its reaction energy is that of a lower form of the product, to which no way was calculated."]}}, "log10_rate_of_the_fastest_reaction_per_site_per_second": {"r²SCAN+rVV10": [-1.0, -1.0, -1.0], "rev-vdW-DF2": [-3.3, -2.9, -2.5], "optB88-vdW": [0.6, 0.3, 0.1], "HSE06-D3(BJ)": [-2.4, -2.1, -1.9], "spread": [3.9, 3.2, 2.6]}, "other_reactions": [{"equation": "Ru(C₆H₆)(chd) → C₁₂H₁₃Ru* + H*, by C–H scission, and then H₂O leaves to the gas, taking the face's OH with it", "no_result": "DFT followed it, but its top, its product or its rate was unsound, so its values are left out. As calculated it wasn't clearly faster than those that are given, though it might be."}, {"equation": "O–H* + Ru(C₆H₆)(chd) → O–Ru(C₆H₆)(chd·H)*", "r²SCAN+rVV10": {"reaction_energy_eV": -0.59}, "notes_on_the_results": {"doubts": ["At 250 °C its product mostly falls back."]}}, {"equation": "O–H* + Ru(C₆H₆)(chd) → O–Ru(chd)(C₆H₆·H)*", "doubts": ["Its top is the highest structure on the lowest way through all that DFT's search calculated, and may be no true saddle.", "Some of these results are doubtful; see the notes after them."], "r²SCAN+rVV10": {"reaction_energy_eV": -0.1}, "notes_on_the_results": {"doubts": ["At 250 °C its product mostly falls back.", "Its reaction energy is that of a lower form of the product, to which no way was calculated."]}}, {"equation": "Ru(C₆H₆)(chd) → Ru(C₆H₆)* + chd", "doubts": ["Some of these results are doubtful; see the notes after them."], "r²SCAN+rVV10": {"reaction_energy_with_the_by_product_in_the_gas_eV": 0.92}, "notes_on_the_results": {"doubts": ["Its saddle is very loose, or another motion's.", "A path with a saddle 0.53 eV lower was passed over, for its poorer product or its other stages."]}}]}, "SiO₂": {"cell": "1.45 nm², 101 atoms before the gas, 1×1 k-points and 540 eV", "whole_molecule": {"held_by": "no bond or hydrogen bond, going by distances", "shortest_distances_Å": {"its C to the face's H": 2.11}, "bader_charge_of_the_bound_molecule_e": 0.08, "binding_energy_eV": {"r²SCAN+rVV10": -1.08, "rev-vdW-DF2": -0.96, "optB88-vdW": -1.28, "HSE06-D3(BJ)": -1.19, "ωB97M-V": -1.16, "spread": "0.32 eV (30%)"}, "vibrations": "calculated", "desorption": {"log10_prefactor_per_second_at_250_C": 17.9, "log10_rate_constant_per_second": {"r²SCAN+rVV10": [6.6, 8.8, 10.2], "rev-vdW-DF2": [8.0, 9.9, 11.2], "optB88-vdW": [4.2, 6.8, 8.6], "HSE06-D3(BJ)": [5.3, 7.7, 9.3], "ωB97M-V": [5.6, 8.0, 9.6], "spread": [3.8, 3.1, 2.6]}}}, "fastest_reaction_by_r²SCAN+rVV10_at_250_C": {"equation": "O–H* + Ru(C₆H₆)(chd) → O–Ru(C₆H₆)(chd·H)*", "doubts": ["Its top is the highest structure on the lowest way through all that DFT's search calculated, and may be no true saddle.", "Some of these results are doubtful; see the notes after them."], "sort": "addition of the face's O–H to its chd ligand and its Ru", "lengths_at_its_top_Å": {"O–H, parting": 1.34, "H–C, forming": 1.45, "Ru–O, forming": 3.23}, "bader_charge_of_the_gas's_atoms_at_its_end_e": 0.79, "barrier_eV": {"r²SCAN+rVV10": 0.31, "rev-vdW-DF2": 0.26, "optB88-vdW": 0.26, "HSE06-D3(BJ)": 0.36, "ωB97M-V": 0.37, "spread": "0.11 eV (35%)"}, "reaction_energy_eV": {"r²SCAN+rVV10": -1.37, "rev-vdW-DF2": -1.22, "optB88-vdW": -1.64, "HSE06-D3(BJ)": -1.33, "ωB97M-V": -1.46, "spread": "0.42 eV (31%)"}, "vibrations": "calculated", "log10_prefactor_per_second_at_250_C": 12.4, "notes_on_the_results": {"doubts": ["An approximate top stands in for its transition state, so its rate is rough. By r²SCAN+rVV10 at 250 °C its product mostly falls back, so its rate rests on the assumed further step, and would be higher if that is quicker."]}}, "log10_rate_of_the_fastest_reaction_per_site_per_second": {"r²SCAN+rVV10": [0.0, -3.0, -4.9], "rev-vdW-DF2": [-1.8, -4.4, -6.1], "optB88-vdW": [2.8, -0.4, -2.7], "HSE06-D3(BJ)": [-0.6, -3.3, -5.2], "ωB97M-V": [1.1, -2.0, -4.2], "spread": [4.6, 4.0, 3.4]}, "other_reactions": [{"equation": "O–H* + Ru(C₆H₆)(chd) → O–Ru(chd)(C₆H₆·H)*", "doubts": ["Some of these results are doubtful; see the notes after them."], "r²SCAN+rVV10": {"reaction_energy_eV": -0.51}, "notes_on_the_results": {"doubts": ["At 250 °C its product mostly falls back.", "Another proposed path, which might be lower, came to nothing in DFT.", "A path with a saddle 0.33 eV lower was passed over, for its poorer product or its other stages.", "Its reaction energy is that of a lower form of the product, to which no way was calculated."]}}, {"equation": "Ru(C₆H₆)(chd) → Ru(C₆H₆)* + chd, with further changes of bonds", "doubts": ["Its rate, and any one energy for its whole equation, let the by-product leave as the product takes its settled form, which has more bonds to the face. No barrier to that was searched for, so the rate is an upper limit."], "r²SCAN+rVV10": {"reaction_energy_with_the_by_product_in_the_gas_eV": 1.05}, "notes_on_the_results": {"doubts": ["Bonds other than its own changed too, and the energies include that."]}}]}}, "co_reactant_on_the_clean_surface": {"oxidised Co": {"cell": "1.40 nm², 120 atoms before the gas, 1×1 k-points and 540 eV", "whole_molecule": {"held_by": "no bond or hydrogen bond, going by distances", "shortest_distances_Å": {"its H to the face's Co": 2.86}, "bader_charge_of_the_bound_molecule_e": -0.01, "binding_energy_eV": {"r²SCAN+rVV10": -0.11, "rev-vdW-DF2": -0.05, "optB88-vdW": -0.08, "HSE06-D3(BJ)": -0.12, "spread": "0.07 eV (64%)"}, "vibrations": "calculated", "desorption": {"log10_rate_constant_per_second": {"r²SCAN+rVV10": [12.8, 12.9, 12.9], "rev-vdW-DF2": ["at once", "at once", "at once"], "optB88-vdW": ["at once", "at once", 13.1], "HSE06-D3(BJ)": [12.7, 12.8, 12.8]}}}, "fastest_reaction_by_r²SCAN+rVV10_at_250_C": {"equation": "OH* + H₂ → H* + H₂O (one of its paths)", "doubts": ["Some of these results are doubtful; see the notes after them."], "sort": "condensation of its H–H with the face's O–H group", "lengths_at_its_top_Å": {"H–H, parting": 0.81, "H–O, forming": 1.74, "Co–H, forming": 1.81}, "barrier_eV": {"r²SCAN+rVV10": 0.41, "rev-vdW-DF2": 0.33, "optB88-vdW": 0.36, "HSE06-D3(BJ)": 0.44, "spread": "0.11 eV (27%)"}, "top_eV": {"r²SCAN+rVV10": 0.3, "rev-vdW-DF2": 0.28, "optB88-vdW": 0.28, "HSE06-D3(BJ)": 0.32, "spread": "0.04 eV (13%)"}, "reaction_energy_with_the_by_product_in_the_gas_eV": {"r²SCAN+rVV10": 0.99, "rev-vdW-DF2": 0.51, "optB88-vdW": 0.64, "HSE06-D3(BJ)": 0.97, "spread": "0.48 eV (48%)"}, "desorption_barrier_of_the_by_product_eV": {"r²SCAN+rVV10": 1.15, "rev-vdW-DF2": 0.73, "optB88-vdW": 0.81, "HSE06-D3(BJ)": 1.19, "spread": "0.46 eV (40%)"}, "vibrations": "calculated and estimated", "notes_on_the_results": {"doubts": ["Its top has no imaginary vibration among the atoms that were moved, so it's very flat, or needs more of the face to move."]}}, "log10_rate_of_the_fastest_reaction_per_site_per_second": {"r²SCAN+rVV10": [-5.0, -2.7, -1.1], "rev-vdW-DF2": [-0.1, 0.9], "optB88-vdW": [-0.9, 0.5, 1.3], "HSE06-D3(BJ)": [-4.8, -2.5, -1.0]}, "other_reactions": [{"equation": "H₂ → H* + H*", "r²SCAN+rVV10": {"top_eV": 0.29, "reaction_energy_eV": -0.16}, "notes_on_the_results": {"doubts": ["At 250 °C its product mostly falls back."]}}, {"equation": "OH* + H₂ → H* + H₂O (one of its paths)", "doubts": ["Some of these results are doubtful; see the notes after them."], "r²SCAN+rVV10": {"top_eV": 0.2, "reaction_energy_with_the_by_product_in_the_gas_eV": 1.33, "the_same_with_the_product_settled_to_a_lower_form_which_the_rates_do_not_use_eV": 0.99}, "notes_on_the_results": {"doubts": ["Its rate has the by-product leave before the product takes its settled form. If the two go together, the reaction may last more readily than its rate says, by up to 3.2 decades in r²SCAN+rVV10 at 250 °C."]}}]}}, "co_reactant_on_what_the_precursor_leaves_at_250_C": {"oxidised Co": {"the_fragment": "It's the product of Ru(C₆H₆)(chd) → RuC₆H₈* + C₆H₆*, and then C₆H₆ leaves to the gas. The fragment is taken as given. By r²SCAN+rVV10 at 250 °C and 10 Pa it forms at 10^-1.0 s⁻¹ for each site. That first reaction has doubts of its own. An atom that is called the face's may be the fragment's.", "cell": "1.40 nm², 135 atoms before the gas, 1×1 k-points and 540 eV", "doubts": ["Some of these results are doubtful; see the notes after them."], "whole_molecule": {"held_by": "no bond or hydrogen bond, going by distances", "shortest_distances_Å": {"its H to the face's Co": 2.9}, "bader_charge_of_the_bound_molecule_e": -0.01, "binding_energy_eV": {"r²SCAN+rVV10": -0.12, "rev-vdW-DF2": -0.16, "optB88-vdW": -0.18, "HSE06-D3(BJ)": -0.15, "spread": "0.06 eV (50%)"}, "vibrations": "calculated", "desorption": {"log10_prefactor_per_second_at_250_C": 13.2, "log10_rate_constant_per_second": {"r²SCAN+rVV10": [12.8, 12.9, 12.9], "rev-vdW-DF2": [12.3, 12.5, 12.6], "optB88-vdW": [12.1, 12.3, 12.4], "HSE06-D3(BJ)": [12.4, 12.6, 12.7], "spread": [0.7, 0.6, 0.5]}}}, "fastest_reaction_by_r²SCAN+rVV10_at_250_C": {"equation": "Ru(chd)* + H₂ → Ru(H₂)* + chd, with the co-reactant's H–H bond parted", "doubts": ["Some of these results are doubtful; see the notes after them."], "sort": "displacement of the fragment's chd", "lengths_at_its_top_Å": {"Ru–C, parting": 2.63, "Ru–H, forming": 1.74}, "barrier_eV": {"r²SCAN+rVV10": 1.56, "rev-vdW-DF2": 1.59, "optB88-vdW": 1.59, "HSE06-D3(BJ)": 1.52, "spread": "0.07 eV (4%)"}, "reaction_energy_with_the_by_product_in_the_gas_eV": {"r²SCAN+rVV10": 1.86, "rev-vdW-DF2": 1.47, "optB88-vdW": 1.52, "HSE06-D3(BJ)": 1.91, "spread": "0.44 eV (24%)"}, "the_same_with_the_product_settled_to_a_lower_form_which_the_rates_do_not_use_eV": {"r²SCAN+rVV10": 1.18, "rev-vdW-DF2": 1.03, "optB88-vdW": 1.08, "HSE06-D3(BJ)": 1.36, "spread": "0.33 eV (28%)"}, "vibrations": "calculated and estimated", "log10_prefactor_per_second_at_250_C": 10.3, "notes_on_the_results": {"doubts": ["Another proposed path, which might be lower, came to nothing in DFT.", "A path with a saddle 0.30 eV lower was passed over, for its poorer product or its other stages."]}}, "other_reactions": [{"equation": "Ru(chd)* + H₂ → RuH(chd·H)*", "r²SCAN+rVV10": {"reaction_energy_eV": 0.13}, "notes_on_the_results": {"doubts": ["At 250 °C its product mostly falls back."]}}], "notes_on_the_results": {"doubts": ["The face has rearranged under the bound molecule, in that 1 of its Co–O bonds parted. The binding includes that, and no barrier to it was searched for."]}}}, "comparison": {"about": "These are calculated steps on ideal slabs, and no forecast of whether or where a film grows, even where the methods agree. A rule that we built on such steps called 22 of 50 published cases of selective deposition rightly (44%), where always saying “no selectivity” gets 25. What follows comes from the same states as the rates above. The precursor's uptake is how often an empty site gains it for at least a second. Where the bound molecule stays that long, every collision is assumed to count, less any that a calculated saddle before that state turns back. Otherwise it's the collisions times the chance of its likeliest reaction that leaves its central atom there. It has a range where a product can fall back or carry that atom off, or where the whole molecule, if it ignored its neighbours, would fill most sites but leaves within a second, as the further step that uses that state up takes a second or no time. Where r²SCAN+rVV10 has a by-product leave within that second, its calculated exit is the further step, and gives no range.", "log10_of_the_precursor's_uptake_on_oxidised Co_over_that_on_SiO₂": {"r²SCAN+rVV10": ["-5.2 to -1.0", "-5.1 to 2.0", "-5.0 to 4.0"], "rev-vdW-DF2": ["-7.5 to -1.5", "-7.0 to 1.5", "-6.4 to 3.6"], "optB88-vdW": ["-3.6 to -2.6", "-3.9 to 0.6", "-4.0 to 2.8"], "HSE06-D3(BJ)": ["-6.6 to -1.8", "-6.3 to 1.2", "-6.0 to 3.4"], "spread": [3.9, 3.1, 2.4]}, "at_250_C": "By r²SCAN+rVV10, on oxidised Co the precursor is taken up by reacting (Ru(C₆H₆)(chd) → RuC₆H₈* + C₆H₆*, and then C₆H₆ leaves to the gas), at about 10^-1 s⁻¹. On oxidised Co part of that reaction's way has no calculated top, so the rate may be too high. On oxidised Co that reaction may have an easier way than the one that is given, so the rate may be too low. On SiO₂ the precursor is taken up by reacting (O–H* + Ru(C₆H₆)(chd) → O–Ru(C₆H₆)(chd·H)*), at very roughly 10^-3 s⁻¹, or at very roughly 10^4 s⁻¹ if that product, which can fall back, is used up at once. On SiO₂ the top is approximate, so the rate is rough. On SiO₂ that reaction may have an easier way than the one that is given, so the rate may be too low. Its calculated uptake is left undecided between the two by all 4 methods."}, "run_times": {"about": "Measured hours of all the calculations that this pair draws on, most of which other records share. A card is a GPU.", "programs": ["dft", "dft", "PET-MAD-S 1.6.0", "PET-OMat-S 1.0.0", "dft-python", "simple-dftd3 1.7"], "r²SCAN+rVV10": {"core_hours": 2867.64, "card_hours": 1.34}, "rev-vdW-DF2": {"core_hours": 78.44}, "optB88-vdW": {"core_hours": 78.0}, "HSE06-D3(BJ)": {"core_hours": 533.03, "card_hours": 0.3}, "ωB97M-V": {"core_hours": 101.59, "card_hours": 0.22}, "searches, and other runs": {"core_hours": 507.5, "card_hours": 0.59}}}